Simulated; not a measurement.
{"formula": "LiRuSn4", "space_group": "I4/mcm", "property": "phonon-limited electrical resistivity", "method": {"name": "Harmonic phonons and their coupling to the electrons by linear response in r²SCAN, without spin–orbit coupling, and then the Boltzmann equation, whose result our own script scales to the converged plasma energy", "program": "dft", "known_error": "In our tests it gave 0.35 to 1.6 times the measured resistivities of 37 compounds, and typically 0.85 times."}, "notes": ["The mesh of phonons stands for a supercell 11 Å wide. The electrons' smearing of 0.4 eV, with which the phonons were calculated, can hide a weak charge-density wave. For the sums over the Fermi surface, the phonons and their coupling were interpolated onto a much denser mesh.", "The resistivity that is given without an axis is the inverse of the conductivity's mean over directions, the mean free path is a mean too, and the plasma energy a root mean square.", "In our tests on 20 superconductors, λ in r²SCAN was typically 1.5 times the value inferred from experiment."], "caution": "Some of these results are doubtful; see the notes after them.", "values": {"resistivity_300K_microohm_cm": 38, "resistivity_by_axis_300K_microohm_cm": {"a": 59, "c": 22}, "resistivity_rise_300K_percent_per_K": 0.35, "resistivity_77K_microohm_cm": 6.8, "resistivity_of_8nm_wire_along_best_of_three_axes_300K_microohm_cm": 29, "current_weighted_mean_free_path_300K_nm": 6.0, "drude_lifetime_300K_fs": 9.4, "electronic_thermal_conductivity_by_wiedemann_franz_300K_W_per_m_K": 19, "plasma_energy_eV": 3.7, "plasma_energy_by_axis_eV": {"a": 3.0, "c": 4.8}, "root_mean_square_fermi_speed_1e6_m_per_s": 0.55, "states_of_both_spins_at_fermi_level_per_eV_per_atom": 0.36, "electron_phonon_coupling_lambda": 0.46, "transport_electron_phonon_coupling": 0.45, "phonon_energy_below_which_half_of_the_transport_coupling_lies_meV": 13, "phonon_energy_below_which_half_of_the_resistivity_at_77K_lies_meV": 12}, "structure": {"cell": {"a": 6.672, "c": 11.15}, "sites": [["Li", "4c", 0, 0, 0], ["Ru", "4a", 0, 0, 0.25], ["Sn", "16l", 0.1594, 0.6594, 0.138]], "relaxed_in": "r²SCAN", "starting_structure": "a measured one from the Crystallography Open Database"}, "ground_state": {"method": "r²SCAN", "program": "dft", "energy_above_hull_meV_per_atom": 0, "magnetic_order": "none"}, "notes_on_the_results": {"notes": ["In μΩ cm, the resistivity is 1207 times the transport coupling, λ_tr, over the square of the plasma energy in eV, times 0.97 for how fully 300 K excites the phonons, and times 1.00 for the rest: the current favours the states that scatter least, and the bands change within kT of the Fermi level. The rise with temperature and the value at 77 K are by Ziman's formula, which at 77 K lay 10 to 80% above the full Boltzmann equation in our tests.", "The wire is a square one along c, the best of three directions at right angles, whose walls scatter every electron diffusely. Wires in other directions may differ: in our two tests on cubic metals, they gave up to 7% more in NiAl, and about twice as much in ReO₃.", "The mean free path isn't scaled to the converged plasma energy, and its convergence with the mesh for the Fermi surface wasn't checked. With an eighth of the points on the mesh for the Fermi surface, the resistivity comes out 1% higher, and changes by up to 3% along single directions, and the wire's differs by 4%. The full mesh's density of states is within 3% of the converged one. The phonons' own mesh wasn't refined. The phonons were calculated directly at none of the wavevectors that would double the primitive cell, so an instability there could be missed."]}, "run_times": {"this_property": ["r²SCAN single point, 2 runs (12 atoms): 7 s (36 k-points) and 23 s (432 k-points) on 4 vCPUs (Intel Xeon).", "r²SCAN relaxation (12 atoms, 144 k-points, 3 steps): 6 s on 16 vCPUs (AMD EPYC).", "r²SCAN DFPT electron–phonon coupling with its ground state, Boltzmann resistivity and Eliashberg equations (12 atoms, 243 k-points, 9-point q-mesh, 4,608-point fine k- and q-mesh): 2.3 h on 60 vCPUs (Intel Xeon).", "Together these used 136 vCPU-hours."]}}